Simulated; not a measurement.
{"step": "Al(CH3CH(CH2)CH3)(CH3CH(CH3)O)* → Al(CH3CH(CH2)CH3)* + CH3CH(CH3)O*", "abbreviations": {"CH3CH(CH2)CH3": "isobutyl, C4H9"}, "face": "γ-TiAl(110)", "about": "Part of a network of reactions for the thermal atomic layer deposition of TiAl on itself. The slab was cut from the crystal at rev-vdW-DF2's lattice (a = 2.808, c = 4.064 Å), and is 8.4 Å thick, with its lowest 57% of atoms held and Al outermost. Its indices are those of the usual four-atom cell, whose a is √2 times that one. In rev-vdW-DF2 it had the lowest surface energy, by only 1 to 3%, of 8 endings of 5 low-index faces that aren't polar, each in its smallest cell, at chemical potentials midway between those of the film's equilibria with its two neighbouring solids. In rev-vdW-DF2's tests of this slab with Cl, CO and an adatom, a finer k-mesh than the energies' moved an energy of adsorption by up to 0.02 eV (1.3%), a wider cell (where the site was the same) by 0.02 eV (1.4%), and more held layers by 0.09 eV (6.0%), where the percentages are of those energies' mean size. The film is taken to be this form of the crystal, though it may grow in another, or be amorphous. The clean slab has no moment in rev-vdW-DF2, but r²SCAN+rVV10 has a magnetic state that is 5 meV an atom lower, which isn't used.", "method": "Plane-wave PAW DFT in our DFT code. rev-vdW-DF2 made the structures and vibrations, from starts that learned potentials proposed, and r²SCAN+rVV10, optB88-vdW and RPBE are single points on those structures. optB88-vdW is close kin to rev-vdW-DF2, so their agreement shows little, and RPBE has no dispersion, so it binds large fragments too weakly. A star marks what is adsorbed. Each fragment is alone in its cell on a clean face, where a film that grows is crowded and rough. Energies are electronic, with no zero-point energy unless they say so. The slab is Al48Ti36, with its lowest 48 atoms held, in a cell of 1.37 nm² by 27.5 Å, with a dipole correction. Its k-mesh is 2×2 shifted for structures and 3×3 for energies, which are extrapolated from a Gaussian smearing of 0.2 eV. Each energy had a search for lower electronic states. rev-vdW-DF2's also tested for a magnet, and the other methods have spin only where it found one. Wavenumbers are with the slab held still, so by the reduced mass the stretch of a bond to one of its atoms is too low, by up to about half where that atom is much the lighter. Reactants and products are each at their lowest found, and apart, from runs that aren't among those timed here. Atoms count as bonded within 1.22 times the sum of their covalent radii plus 0.1 Å, and hollows of different stacking aren't told apart.", "search": "The learned potential PET-MAD began 18 scans and 40 guesses with the bonds half made, and refined the lowest, which it also tried at 24 other places. Another learned potential climbed from 32 copies of the lowest tops. DFT tried 4 of the lowest paths, and a lower one may exist. Moves between sites and conformers are taken to be faster than the step. One calculator jumped between all these structures, which is the likely cause of any warning on its trajectory's energy.", "known_errors": ["Against 15 barriers of small molecules on Ru, Rh, Ir and NiAl, derived from measurements (three are those of functionals that match molecular beams, one of them RPBE), the mean absolute error was 0.41 eV (46% of the mean size) in rev-vdW-DF2, 0.50 (55%) in r²SCAN+rVV10, 0.35 (39%) in optB88-vdW and 0.16 (18%) in RPBE. On average rev-vdW-DF2 put the 7 from the gas 0.56 eV (77%) too low, the 5 splittings on the surface 0.29 eV (31%) too low and the 3 recombinations 0.28 eV (22%) too high. In rev-vdW-DF2, 29 differences between them of over 0.2 eV (0.87 on average) were 58% off, and 86% had the right sign. So rev-vdW-DF2 missed our pass mark (0.2 eV and 25%, with differences under 50% off and 85% right in sign). RPBE met it. Trends between faces are barely tested. No measured case had a halogen, a precursor or a large ligand, or was on Mo or a silicide.", "In all 26 whole reactions that were checked against tabulated enthalpies (of metal halides, carbonyls and RuO₄), all four methods put the way from the gaseous precursor to the film too far uphill, by a mean 1.6 to 1.9 eV a molecule (47% to 57% of the mean size). Their spread doesn't show this error, and how it's shared among the steps is unknown.", "A random 162 steps were searched again on PET-MAD alone, about three times as hard and from another seed. In rev-vdW-DF2 its top was over 0.1 eV lower (about 14% of a typical barrier) in 24, and that much higher in 11. Only 10 of the lower ones were converged saddles that lead to the products, and those were at most 0.5 eV lower.", "As a test of the program alone, VASP made r²SCAN+rVV10 single points on the same structures for 1099 steps of smaller fragments without spin. Its barriers differed from our DFT code's by a mean 0.004 eV (0.6% of their mean size), and by at most 0.03."], "outcome": "The top is a saddle that was converged on DFT's forces, with a negative curvature along its mode. DFT relaxations from its two sides gave the structures before and after it. Those could stop at 0.05 eV/Å, so either may be a shelf and no true minimum. The Al–O distance is already 2.44 Å in the minimum before this saddle, which is past what counts as a bond. DFT also followed that first stretch, and its top lies 0.15 eV lower in rev-vdW-DF2, though that is no converged saddle.", "top_above_the_reactants_eV": {"rev-vdW-DF2": 0.58, "r²SCAN+rVV10": 0.69, "optB88-vdW": 0.6, "RPBE": 0.63, "range": "0.11 eV, 18% of their mean size (0.11 eV without RPBE)"}, "reaction_energy_eV": {"rev-vdW-DF2": 0.21, "r²SCAN+rVV10": 0.23, "optB88-vdW": 0.25, "RPBE": 0.14, "range": "0.11 eV, 53% of their mean size (0.04 eV without RPBE)", "signs": "agree"}, "rates": {"about": "By transition-state theory, at kT/h over the highest in free energy of the top and the two sides, with no tunnelling, diffusion or count of equivalent paths. Where two fragments meet, a constant is per site, and is to be multiplied by both coverages. The adsorbate's atoms vibrate harmonically on a rigid slab, with imaginary modes and those under 50 cm⁻¹ raised to that, which understates the entropy of what is loosely bound.", "°C": [200, 300, 400], "forward": {"rev-vdW-DF2_zero_point_change_to_the_top_eV": -0.02, "rev-vdW-DF2_prefactor_over_the_top_at_300_°C_per_s": "1.6e+12", "log10_rate_constant_per_s": {"rev-vdW-DF2": [6.2, 7.3, 8.0], "r²SCAN+rVV10": [5.1, 6.3, 7.2], "optB88-vdW": [6.0, 7.1, 7.8], "RPBE": [5.7, 6.8, 7.6], "range": [1.1, 1.0, 0.8], "range_without_RPBE": [1.1, 1.0, 0.8]}}, "backward": {"rev-vdW-DF2_zero_point_change_to_the_top_eV": 0.0, "rev-vdW-DF2_prefactor_over_the_top_at_300_°C_per_s": "6.5e+11", "log10_rate_constant_per_s": {"rev-vdW-DF2": [8.0, 8.7, 9.1], "r²SCAN+rVV10": [7.0, 7.8, 8.4], "optB88-vdW": [8.1, 8.8, 9.2], "RPBE": [6.7, 7.6, 8.2], "range": [1.4, 1.2, 1.0], "range_without_RPBE": [1.1, 1.0, 0.8]}}}, "in_rev-vdW-DF2": {"apart": {"Al(CH3CH(CH2)CH3)(CH3CH(CH3)O)*": "Al to 4 Al and 1 Ti; O to 1 Al", "Al(CH3CH(CH2)CH3)*": "Al to 4 Al and 1 Ti", "CH3CH(CH3)O*": "O to 2 Al"}, "along_the_path": {"before": {"eV_against_the_top_on_the_structures_mesh": -0.16, "parting_Al1–O25_Å": 2.44, "bonded": "Al to 4 Al and 1 Ti; O to 2 Al"}, "top": {"eV_against_the_top_on_the_structures_mesh": 0.0, "parting_Al1–O25_Å": 2.93, "bonded": "Al to 2 Al and 2 Ti; O to 2 Al"}, "after": {"eV_against_the_top_on_the_structures_mesh": -0.35, "parting_Al1–O25_Å": 3.91, "bonded": "Al to 4 Al and 1 Ti; O to 2 Al"}}, "at_the_top": {"bonds_to_the_slab_Å": {"Al1–Al(s)": [2.56, 2.66], "Al1–Ti(s)": [2.81, 2.82], "O25–Al(s)": [1.92, 1.96]}, "own_bonds_Å": {"Al1–C2": 1.99, "C2–C5": 1.54, "C5–C7": 1.53, "C5–C11": 1.53, "C15–C19": 1.52, "C19–C21": 1.52, "C19–O25": 1.47}, "bader_charge_e": "not given, as its basins were doubtful", "work_function_eV": {"clean": 4.29, "with_it": 3.87}, "d_band_centre_of_the_bonded_atoms_when_clean_eV": 1.13, "largest_move_of_a_slab_atom_Å": 0.32, "wavenumbers_cm-1": "50i 36 55 65 71 80 94 129 135 165 188 191 207 227 232 256 263 268 349 372 391 415 489 507 616 631 780 804 890 899 903 920 927 938 989 1042 1078 1134 1138 1150 1152 1185 1294 1296 1308 1321 1343 1350 1362 1365 1387 1425 1427 1427 1436 1439 1446 1448 1450 2838 2877 2900 2912 2927 2930 2933 2943 2969 2989 2994 2995 2996 2996 3011 3026", "structure_Å": "Al1 0.00 0.00 1.19; C2 0.12 0.01 3.17; H3 1.15 0.31 3.44; H4 -0.53 0.83 3.52; C5 -0.23 -1.29 3.93; H6 -1.22 -1.65 3.57; C7 0.78 -2.40 3.65; H8 1.80 -2.08 3.93; H9 0.80 -2.67 2.58; H10 0.55 -3.31 4.21; C11 -0.34 -1.04 5.43; H12 -0.62 -1.95 5.98; H13 -1.09 -0.26 5.66; H14 0.63 -0.69 5.83; C15 -3.71 0.20 3.23; H16 -4.51 0.29 3.98; H17 -2.78 -0.06 3.74; H18 -3.98 -0.62 2.54; C19 -3.57 1.51 2.47; H20 -4.54 1.76 1.98; C21 -3.15 2.67 3.35; H22 -3.88 2.82 4.16; H23 -2.16 2.48 3.81; H24 -3.09 3.61 2.77; O25 -2.59 1.36 1.39; Ti(s) -0.12 -1.45 -1.23; Ti(s) -0.10 1.28 -1.31; Al(s) 2.23 -0.10 -0.06; Al(s) -2.42 -0.10 0.09; Al(s) -2.17 2.71 0.09"}}, "run_times": ["a search for a fragment's poses with the learned potential PET-MAD (109 atoms): 2,206 s on 16 vCPUs (Intel Xeon).", "a search for a step's saddles with the learned potential PET-MAD (109 atoms): 1,477 s on 16 vCPUs (AMD EPYC).", "rev-vdW-DF2 search for a saddle and its ends in our DFT code, with the learned potential PET-MAD choosing the steps, 2 runs (109 atoms): 294 to 968 s each on 16 vCPUs (AMD EPYC).", "rev-vdW-DF2 relaxation of a slab in our DFT code (84 atoms): 24 s on 16 vCPUs (AMD EPYC).", "rev-vdW-DF2 single point on a slab in our DFT code, with a search for lower electronic states, 3 runs (84 to 109 atoms): 22 to 327 s each on 16 vCPUs (AMD EPYC).", "r²SCAN+rVV10 single point on a slab in our DFT code, with a search for lower electronic states, 2 runs (84 to 109 atoms): 122 to 497 s each on 16 vCPUs (AMD EPYC, Intel Xeon).", "optB88-vdW single point on a slab in our DFT code, with a search for lower electronic states, 2 runs (84 to 109 atoms): 37 to 74 s each on 16 vCPUs (AMD EPYC).", "RPBE single point on a slab in our DFT code, with a search for lower electronic states, 2 runs (84 to 109 atoms): 27 to 52 s each on 16 vCPUs (AMD EPYC).", "searches for saddles and their ends with a learned potential, and not DFT (109 atoms): 20 s on one shared H100.", "rev-vdW-DF2 force constants of an adsorbate by finite differences in our DFT code, 5 runs (109 atoms): 416 to 798 s each on 16 vCPUs (AMD EPYC, Intel Xeon)."]}